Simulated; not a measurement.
{"formula": "HfZrAu4", "space_group": "P4/mmm", "property": "electric field gradients and quadrupole couplings", "method": {"name": "r²SCAN", "program": "dft", "known_error": "These runs use the DFT code's usual PAW data, as the ground state did."}, "notes": ["The gradients are for atoms at rest. Vzz is the tensor's principal value of largest size. A coupling is the size of eQVzz/h, for the isotope's tabulated quadrupole moment Q (Stone, IAEA, INDC(NDS)-0833, 2021). A site's number counts its element's sites in the structure's order.", "Spin–orbit coupling is left out, which can move the gradients at and beside Hf and Au. In our tests it moved some heavy elements' by next to nothing, and Bi's in Bi₂Se₃ by over half.", "The gradients are those of the magnetic state, whose order, uneven filling of the orbitals or slight distortion can give a site a gradient or an asymmetry that the structure's symmetry forbids. Where it makes a site's atoms differ, the largest is given. An NQR line leaves out the hyperfine field of that order, which would split it."], "caution": "Some of these results are doubtful; see the notes after them.", "values": {"sites": {"Hf": {"Vzz_1e21_V_per_m2": -3.28, "asymmetry": 0.0, "isotope": "177Hf", "quadrupole_coupling_size_MHz": 267, "highest_NQR_line_MHz": 57.2}, "Zr": {"Vzz_1e21_V_per_m2": -0.27, "asymmetry": 0.0, "isotope": "91Zr", "quadrupole_coupling_size_MHz": 1.14, "highest_NQR_line_MHz": 0.342}, "Au1": {"Vzz_1e21_V_per_m2": -3.09, "asymmetry": 0.0, "Vzz_axis": "along c (along its bonds to Au and Hf)", "isotope": "197Au", "quadrupole_coupling_size_MHz": 40.9, "highest_NQR_line_MHz": 20.5}, "Au2": {"Vzz_1e21_V_per_m2": -6.0, "asymmetry": 0.0, "Vzz_axis": "along c (along its bonds to Au and Zr)", "isotope": "197Au", "quadrupole_coupling_size_MHz": 79.3, "highest_NQR_line_MHz": 39.7}}}, "structure": {"cell": {"a": 3.563, "c": 8.772}, "sites": [["Hf", "1a", 0, 0, 0], ["Zr", "1d", 0.5, 0.5, 0.5], ["Au", "2g", 0, 0, 0.3297], ["Au", "2h", 0.5, 0.5, 0.1653]], "relaxed_in": "r²SCAN", "starting_structure": "a calculated one from the Alexandria database"}, "ground_state": {"method": "r²SCAN", "program": "dft", "energy_above_hull_meV_per_atom": 0, "magnetic_order": "ferromagnetic", "kind_of_order_is_decided_in_this_method": false}, "notes_on_the_results": {"notes": ["By Löwdin's projections in the DFT code, Au1's d orbitals hold 9.57 electrons, and dxy + dx²−y² − (dxz + dyz)/2 − dz² is +0.06, with z along the axis of Vzz; Au2's d orbitals hold 9.56 electrons, and dxy + dx²−y² − (dxz + dyz)/2 − dz² is +0.04, with z along the axis of Vzz. These counts move charge from anions to cations, so they compare only between sites with like neighbours, and to about 0.03 electron. A positive imbalance makes Vzz more positive, but uneven p orbitals, which aren't counted, often outweigh it.", "The gradient at Au1 and Au2 is less sure than the known error says. Those of linear gold(I) were 11 to 38% too small, and those of square-planar gold(III) up to 1.9 mm/s off, most of all where the measured one is near zero.", "At Hf and Zr, a coarser mesh of k-points may change the gradient by up to a quarter, or by 0.04 × 10²¹ V/m² where it is small.", "The remaining notes are on the crystal's structure and ground state.", "The magnetic order is undecided, since the lowest states are too close to rank with confidence. DFT often gives a metal weak moments that the real one lacks, so this one's may not be real."]}, "run_times": {"this_property": ["r²SCAN single point with electric field gradients (6 atoms, 3,468 k-points, spin-polarised): 2.3 min on 16 vCPUs (Intel Xeon).", "r²SCAN single point with electric field gradients on a coarser k-mesh as a check (6 atoms, 1,620 k-points, spin-polarised): 3.4 min on 4 vCPUs (Intel Xeon).", "r²SCAN single point (6 atoms, 784 k-points, spin-polarised): 97 s on 4 vCPUs (AMD EPYC).", "Together these used 57 vCPU-minutes."]}}